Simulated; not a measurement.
{"step": "NH3* + I* → NH2* + HI*", "face": "γ-TiAl(110)", "about": "Part of a network of reactions for the thermal atomic layer deposition of TiAl on itself. The slab was cut from the crystal at rev-vdW-DF2's lattice (a = 2.808, c = 4.064 Å), and is 8.4 Å thick, with its lowest 57% of atoms held and Al outermost. Its indices are those of the usual four-atom cell, whose a is √2 times that one. In rev-vdW-DF2 it had the lowest surface energy, by only 1 to 3%, of 8 endings of 5 low-index faces that aren't polar, each in its smallest cell, at chemical potentials midway between those of the film's equilibria with its two neighbouring solids. In rev-vdW-DF2's tests of this slab with Cl, CO and an adatom, a finer k-mesh than the energies' moved an energy of adsorption by up to 0.02 eV (1.3%), a wider cell (where the site was the same) by 0.02 eV (1.4%), and more held layers by 0.09 eV (6.0%), where the percentages are of those energies' mean size. The film is taken to be this form of the crystal, though it may grow in another, or be amorphous. The clean slab has no moment in rev-vdW-DF2, but r²SCAN+rVV10 has a magnetic state that is 5 meV an atom lower, which isn't used.", "method": "Plane-wave PAW DFT in our DFT code. rev-vdW-DF2 made the structures and vibrations, from starts that learned potentials proposed, and r²SCAN+rVV10, optB88-vdW and RPBE are single points on those structures. optB88-vdW is close kin to rev-vdW-DF2, so their agreement shows little, and RPBE has no dispersion, so it binds large fragments too weakly. A star marks what is adsorbed. Each fragment is alone in its cell on a clean face, where a film that grows is crowded and rough. Energies are electronic, with no zero-point energy unless they say so. The slab is Al48Ti36, with its lowest 48 atoms held, in a cell of 1.37 nm² by 25 Å, with a dipole correction. Its k-mesh is 2×2 shifted for structures and 3×3 for energies, which are extrapolated from a Gaussian smearing of 0.2 eV. Each energy had a search for lower electronic states. rev-vdW-DF2's also tested for a magnet, and the other methods have spin only where it found one. Wavenumbers are with the slab held still, so by the reduced mass the stretch of a bond to one of its atoms is too low, by up to about half where that atom is much the lighter. Reactants and products are each at their lowest found, and apart, from runs that aren't among those timed here. Atoms count as bonded within 1.22 times the sum of their covalent radii plus 0.1 Å, and hollows of different stacking aren't told apart.", "search": "The learned potential PET-MAD began 36 scans and 80 guesses with the bonds half made, and refined the lowest. DFT tried 1 of the lowest paths, and a lower one may exist. Moves between sites and conformers are taken to be faster than the step. One calculator jumped between all these structures, which is the likely cause of any warning on its trajectory's energy.", "known_errors": ["Against 15 barriers of small molecules on Ru, Rh, Ir and NiAl, derived from measurements (three are those of functionals that match molecular beams, one of them RPBE), the mean absolute error was 0.41 eV (46% of the mean size) in rev-vdW-DF2, 0.50 (55%) in r²SCAN+rVV10, 0.35 (39%) in optB88-vdW and 0.16 (18%) in RPBE. On average rev-vdW-DF2 put the 7 from the gas 0.56 eV (77%) too low, the 5 splittings on the surface 0.29 eV (31%) too low and the 3 recombinations 0.28 eV (22%) too high. In rev-vdW-DF2, 29 differences between them of over 0.2 eV (0.87 on average) were 58% off, and 86% had the right sign. So rev-vdW-DF2 missed our pass mark (0.2 eV and 25%, with differences under 50% off and 85% right in sign). RPBE met it. Trends between faces are barely tested. No measured case had a halogen, a precursor or a large ligand, or was on Mo or a silicide.", "A random 162 steps were searched again on PET-MAD alone, about three times as hard and from another seed. In rev-vdW-DF2 its top was over 0.1 eV lower (about 14% of a typical barrier) in 24, and that much higher in 11. Only 10 of the lower ones were converged saddles that lead to the products, and those were at most 0.5 eV lower.", "As a test of the program alone, VASP made r²SCAN+rVV10 single points on the same structures for 1099 steps of smaller fragments without spin. Its barriers differed from our DFT code's by a mean 0.004 eV (0.6% of their mean size), and by at most 0.03."], "outcome": "On the lowest proposed path DFT couldn't converge this step's saddle, so the barrier is only an estimate, which may be too high or too low. The top is no stationary point: DFT relaxed it with its reacting coordinates held where PET-MAD's path was highest, and with springs on any other bond within the adsorbate that was about to part. ", "reaction_energy_eV": {"rev-vdW-DF2": 1.04, "r²SCAN+rVV10": 1.17, "optB88-vdW": 1.01, "RPBE": 1.15, "range": "0.16 eV, 15% of their mean size (0.16 eV without RPBE)", "signs": "agree"}, "in_rev-vdW-DF2": {"apart": {"NH3*": "N to 1 Al", "I*": "I to 2 Al", "HI*": "no bond to the slab", "NH2*": "N to 2 Al"}, "at_the_top": {"bonds_to_the_slab_Å": {"N1–Al(s)": [1.83], "I5–Al(s)": [3.26]}, "own_bonds_Å": {"N1–H3": 1.02, "N1–H4": 1.02, "H2–I5": 1.62}, "bader_charge_e": -0.79, "bader_charges_e": {"N1": -1.46, "H2": -0.01, "H3": 0.34, "H4": 0.34, "I5": -0.0}, "work_function_eV": {"clean": 4.29, "with_it": 4.13}, "largest_move_of_a_slab_atom_Å": 0.38, "wavenumbers_cm-1": "142i 98i 21 24 47 125 174 269 392 542 621 1505 2178 3409 3499", "structure_Å": "N1 0.00 0.00 2.19; H2 -2.51 -0.03 3.14; H3 0.30 0.83 2.70; H4 0.31 -0.83 2.70; I5 -4.12 -0.02 3.31; Al(s) -0.21 0.00 0.37; Al(s) -4.14 0.00 0.05"}}, "notes_on_the_results": {"doubts": ["The minimum just before the top, with the reactants side by side, lies 0.15 eV below them apart, so the barrier from there is that much higher."]}, "run_times": ["a search for a fragment's poses with the learned potential PET-MAD (88 atoms): 89 s on 16 vCPUs (AMD EPYC).", "a search for a step's saddles with the learned potential PET-MAD (89 atoms): 1,880 s on 16 vCPUs (Intel Xeon).", "rev-vdW-DF2 search for a saddle and its ends in our DFT code, with the learned potential PET-MAD choosing the steps (89 atoms): 2,607 s on 16 vCPUs (AMD EPYC).", "rev-vdW-DF2 relaxation of a slab in our DFT code (84 atoms): 24 s on 16 vCPUs (AMD EPYC).", "rev-vdW-DF2 single point on a slab in our DFT code, with a search for lower electronic states, 3 runs (84 to 89 atoms): 22 to 903 s each on 16 vCPUs (AMD EPYC, Intel Xeon).", "r²SCAN+rVV10 single point on a slab in our DFT code, with a search for lower electronic states, 2 runs (84 to 89 atoms): 85 to 216 s each on 16 vCPUs (AMD EPYC).", "optB88-vdW single point on a slab in our DFT code, with a search for lower electronic states, 2 runs (84 to 89 atoms): 35 to 70 s each on 16 vCPUs (AMD EPYC, Intel Xeon).", "RPBE single point on a slab in our DFT code, with a search for lower electronic states, 2 runs (84 to 89 atoms): 26 to 37 s each on 16 vCPUs (AMD EPYC).", "rev-vdW-DF2 force constants of an adsorbate by finite differences in our DFT code (89 atoms): 1,149 s on 16 vCPUs (Intel Xeon)."]}